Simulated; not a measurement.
{"formula": "KI", "space_group": "Fm-3m", "property": "the elastic constants, and the bulk, shear and Young's moduli", "method": {"name": "small strains, starting from the crystal as relaxed in vdW-DF2", "program": "VASP 6.6.1", "run_in": "vdW-DF2", "as_run": ["VASP strained the relaxed crystal, in vdW-DF2."], "in_general": "The cell is strained slightly along each independent direction, its atoms are relaxed, and the elastic constants are read from the stresses, in the ground state's own method and magnetic order. The moduli are Hill's means for a dense polycrystal at 0 K. They say how a perfect crystal gives at first, and nothing of when it yields or breaks. Our DFT code, VASP or ABINIT gives the forces and stresses, and our own scripts fit the constants to them. Outside our DFT code they also relax the atoms, and they correct VASP's stress for its cutoff."}, "notes": ["VASP strained the relaxed crystal, in vdW-DF2."], "caution": "Some of these results are doubtful; see the notes after them.", "values": {"bulk_modulus_in_GPa": 13, "shear_modulus_in_GPa": 7, "Young's_modulus_in_GPa": 17}, "structure": {"cell": {"a": 7.163}, "sites": [["K", "4a", 0, 0, 0], ["I", "4b", 0.5, 0.5, 0.5]], "relaxed_in": "vdW-DF2", "starting_structure": "a measured one from the Crystallography Open Database"}, "notes_on_the_results": {"notes": ["Elastic constants in GPa (atoms relaxed under strains of about 1%): C₁₁ = 31.5, C₁₂ = 3.6, C₄₄ = 3.9.", "A polycrystal, by Hill's mean: bulk modulus 12.9 GPa, shear modulus 6.7 GPa, Young's modulus 17.1 GPa, Poisson's ratio 0.28. The crystal is so anisotropic that the mean is only a rough guide, since Reuss's and Voigt's bounds put the shear modulus between 5.5 and 7.9 GPa."]}, "run_times": {"this_calculation": ["The learned potential PET-OMat, finite-difference Hessian to precondition DFT's relaxation, 2 runs (2 atoms): 1 s each on 4 vCPUs (AMD EPYC).", "VASP, vdW-DF2 relaxation in a fixed cell for the elastic constants, 2 runs (2 atoms, 6×6×6 k-mesh, 1 step): 15 to 17 s each on 16 vCPUs (AMD EPYC).", "Together these used 8.7 vCPU-minutes."]}}